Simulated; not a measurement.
{"material": "amorphous Mo₆₀Y₂₄Ti₁₆", "nominal_atomic_percent": {"Mo": 60.0, "Ti": 16.0, "Y": 24.0}, "how_its_cells_were_made": "The learned potential PET-MAD-S 1.6 cooled 6 melts of about 100 atoms (starting temperature 1700 to 2100 K) at 13 to 16 K/ps, with its pressure corrected to DFT's, to 45% of their starting temperature, and then to 300 K in a few ps. VASP, in r²SCAN at one k-point, without spin, then relaxed each glass's atoms and volume at 0 K. So fast a quench leaves more disorder than a real glass has, and the composition may really crystallise or unmix.", "cell": "Number 2 of 6. One cell's values scatter about the glass's.", "atoms_in_the_cell": {"Mo": 60, "Ti": 16, "Y": 24}, "structure": {"method": "A learned potential's quench, relaxed in r²SCAN by VASP.", "cubic_cell_side_angstrom": 12.545, "positions_angstrom": {"Mo": [[0.62, 12.11, 7.21], [8.64, 11.67, 12.47], [8.26, 12.45, 7.6], [11.25, 0.76, 12.32], [0.06, 3.49, 11.92], [0.29, 2.67, 6.36], [3.72, 2.29, 9.01], [11.75, 2.22, 1.74], [2.57, 1.14, 6.02], [6.0, 3.56, 8.52], [1.25, 6.07, 2.94], [2.09, 4.07, 4.98], [10.91, 4.79, 10.0], [3.91, 6.43, 2.01], [8.44, 6.49, 4.14], [0.6, 8.38, 3.56], [10.94, 11.47, 6.04], [11.03, 10.67, 0.63], [3.56, 11.49, 0.58], [8.82, 0.5, 10.05], [10.84, 3.87, 7.7], [0.0, 9.13, 11.58], [11.8, 5.12, 1.48], [9.68, 6.89, 6.21], [2.64, 3.09, 11.56], [0.94, 11.51, 11.82], [6.37, 6.0, 2.71], [3.72, 3.33, 6.74], [4.02, 1.82, 1.36], [3.09, 12.51, 2.83], [10.86, 6.43, 3.46], [7.28, 1.52, 4.72], [1.19, 10.1, 1.6], [8.76, 5.89, 11.07], [5.67, 1.36, 6.77], [9.74, 1.73, 5.54], [5.62, 2.72, 11.5], [11.63, 6.46, 11.87], [11.46, 8.1, 1.43], [1.68, 1.94, 3.48], [1.89, 5.47, 12.23], [10.08, 3.8, 12.51], [1.83, 3.84, 1.74], [7.35, 11.04, 10.13], [7.43, 4.23, 0.41], [3.95, 4.24, 3.21], [3.11, 9.45, 11.85], [11.44, 10.44, 3.41], [1.84, 10.87, 9.61], [3.88, 4.76, 10.2], [6.66, 6.73, 0.34], [6.23, 2.79, 2.25], [6.16, 11.13, 7.81], [6.16, 0.13, 12.05], [9.87, 4.38, 5.54], [3.6, 12.44, 8.16], [6.26, 5.28, 10.61], [10.57, 2.25, 10.21], [10.58, 8.73, 4.92], [4.64, 10.91, 10.31]], "Ti": [[4.62, 4.53, 0.53], [6.19, 0.99, 9.5], [12.06, 0.77, 4.67], [3.59, 0.61, 11.04], [4.19, 7.0, 11.83], [9.18, 6.3, 1.19], [0.16, 12.29, 2.13], [1.53, 1.28, 0.48], [8.36, 1.73, 0.11], [4.63, 1.91, 4.25], [12.15, 3.68, 3.92], [10.86, 1.05, 7.7], [4.75, 11.89, 5.35], [8.2, 3.32, 10.27], [1.54, 7.77, 0.76], [8.22, 2.46, 7.54]], "Y": [[6.12, 9.65, 0.2], [0.1, 9.23, 7.18], [9.02, 3.66, 2.94], [3.18, 7.0, 4.98], [8.07, 11.24, 5.09], [9.27, 8.79, 11.58], [6.42, 8.28, 5.49], [6.19, 12.22, 2.44], [3.6, 9.62, 7.46], [4.41, 6.06, 7.79], [0.04, 6.1, 6.01], [4.05, 9.36, 2.74], [11.15, 11.24, 9.77], [6.23, 8.26, 9.7], [1.21, 4.43, 8.75], [6.4, 4.35, 5.3], [1.86, 7.59, 9.86], [0.82, 1.28, 9.66], [10.99, 7.36, 9.06], [1.66, 10.92, 4.81], [8.66, 9.07, 2.44], [9.58, 0.24, 2.66], [8.94, 9.52, 7.73], [8.13, 5.62, 8.08]]}}, "density": {"method": "The volume that VASP's r²SCAN gave after the learned potential's quench.", "known_error": "Against 31 measured amorphous metals it was 3% high on average, and its root-mean-square error in a change was 9%.", "g_per_cm3": 7.28}, "resistivity": {"method": "Calculated by the Kubo–Greenwood formula, in r²SCAN without spin, by our plane-wave PAW DFT code, at 500 eV on a shifted 3×3×3 mesh. The formula's delta function is broadened to a half-width of 0.1 eV at 1/e of its height. The conductivity is averaged over the axes. The structure is VASP's relaxed one, with no thermal motion, so the temperature enters only by the Fermi function. Spin–orbit coupling, localisation beyond the cell, and a real sample's impurities, voids and surfaces are left out.", "known_error": "It narrowly missed our bar on 93 measured amorphous metals with under 40% of Mn, Fe and Co. It was about 10% low on average, and the root-mean-square error of the logarithm was 26% (32% among films), against 53% for one constant. By a split made afterwards, the 71 that are based on transition metals give 21% against 28%, with 83% of clearly different pairs in the right order, where our bar is 85%. All ten that measure over 300 µΩ cm came out at 0.4 to 0.7 of that. Only one of the 93 held nitrogen, and none was a boride or phosphide of an early transition metal.", "at_300_k_microohm_cm": 153.0, "at_other_broadenings_microohm_cm": {"0.05 eV": 149.0, "0.2 eV": 146.0, "0.4 eV": 138.0}, "notes_on_the_results": {"cautions": ["Among the checked alloys that were calculated at 100 to 200 µΩ cm, one constant did as well as this method (22%), so a small difference from another such alloy may not be real."]}}, "density_of_states": {"method": "Our sums over the same levels, in r²SCAN without spin, by our plane-wave PAW DFT code, each broadened by exp(−x²/s²) with s = 0.15 eV, and counting both spins.", "known_error": "It wasn't checked against measurements. A measured Sommerfeld coefficient is larger than the bare one, by the electrons' coupling to vibrations and spins.", "at_the_fermi_level_per_ev_and_atom": 0.93}, "run_times": ["r²SCAN ground state and Kubo–Greenwood sums in our DFT code (100 atoms): 423 s on 16 vCPUs (AMD EPYC)."]}